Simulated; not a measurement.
{"material": "amorphous Al₉₀Si₁₀ oxide", "family": "amorphous high-κ oxides", "design": {"base": "Al", "second": "Si", "second_percent": 10, "third": null, "third_percent": 0, "fourth": null, "fourth_percent": 0, "nitrogen": 0}, "nominal_atomic_percent": {"Al": 35.29, "O": 60.78, "Si": 3.92}, "method": "One cell of this glass, which learned potentials quenched from the melt and DFT then relaxed. One cell's values scatter about the glass's. Springs kept the hot anions from pairing. So fast a quench leaves more disorder than a real glass has, and the composition may really crystallise or unmix. VASP then calculated the cells in r²SCAN+rVV10 at one k-point, without spin. A learned potential proposes how the ions follow a strain or a field, and directions in which it slides are pinned. That can leave one cell's modulus a fifth too high. The moduli are Voigt's averages, an upper bound. Neighbours are counted within 1.32 times the cation's usual distance to its three nearest anions, and their means are over the cations. The mean bond length averages each kind of bond's median. The formation energy is from the elements' crystals and molecules, with no correction. The electrons' responses are plain r²SCAN's. The spectrum is of independent electrons on a finer mesh, with the empty bands raised by HSE06's shift. Tauc's line is fitted where α is 30,000 to 200,000 per cm, and no gap is given where it ends well below the cells' lowest transitions. The index is at 633 nm, from ε∞ in a finite field, with that spectrum's dispersion.", "check_against_measurements": {"summary": "Against measurements on dense films and bulk glasses of oxides and oxynitrides, this method's mean error, and its root-mean-square error in a change, were: density 1% low and 5% (45 cases); Young's modulus 18% low and 21% (29 cases); index 1% high and 3% (34 cases); dielectric constant κ 3% low and 37% (76 cases); Tauc gap 13% low and 23% (31 cases, and 1 with no value). Over amorphous materials of all sorts, they were 1% high and 2% for 50 bond lengths, and 1% high and 13% for 53 coordination numbers. No formation energy or thermal conductivity was compared.", "properties": {"density": {"bar": "met", "least_change_taken_as_resolved": "12%"}, "Young's modulus": {"bar": "missed, with an error in a change of 21% (23% among films), against a bar of 11% and 64% for predicting no change", "least_change_taken_as_resolved": "26%"}, "refractive index": {"bar": "missed, with an error in a change of 4.1% among films, against a bar of 3.5% and 19% for predicting no change", "least_change_taken_as_resolved": "7%"}, "dielectric constant κ": {"bar": "missed, with an error in a change of 37% (45% among films), against a bar of 15% and 90% for predicting no change", "least_change_taken_as_resolved": "57%"}, "Tauc gap": {"bar": "missed, with an error in a change of 23%, against a bar of 9% and 39% for predicting no change", "least_change_taken_as_resolved": "26%"}, "mean bond length": {"bar": "missed, with an error in a change of 2.7% among films, against a bar of 2% and 22% for predicting no change", "least_change_taken_as_resolved": "4%"}, "mean coordination number": {"bar": "missed, with an error in a change of 13% (15% among films), against a bar of 10% and 69% for predicting no change", "least_change_taken_as_resolved": "17%"}}}, "atoms_in_the_cell": {"Al": 36, "O": 62, "Si": 4}, "density_g_per_cm3": 3.188, "youngs_modulus_gpa": 171.626, "mean_coordination": 4.575, "mean_bond_length_angstrom": 1.8, "formation_energy_ev_per_atom": -3.181, "static_dielectric_constant": 7.93, "refractive_index": 1.677, "tauc_gap_ev": 5.81, "bulk_modulus_gpa": 131.08, "shear_modulus_gpa": 66.948, "electronic_dielectric_constant": 2.773, "hse06_gap_between_levels_at_gamma_ev": 5.302, "failures": [], "structure_from_the_learned_potential": {"cubic_cell_side_angstrom": 10.273, "positions_angstrom": {"Al": [[9.931, 3.951, 6.096], [7.37, 3.727, 0.567], [4.681, 4.982, 7.898], [3.59, 9.095, 1.218], [5.352, 7.959, 9.471], [9.5, 4.261, 8.773], [2.691, 8.02, 4.035], [3.947, 5.481, 4.617], [8.642, 6.491, 0.205], [0.991, 1.167, 5.578], [6.198, 5.599, 2.619], [7.159, 4.046, 7.527], [1.72, 7.792, 9.487], [2.225, 5.446, 7.045], [3.617, 5.948, 0.489], [0.739, 4.249, 1.108], [8.27, 3.425, 3.427], [3.482, 2.14, 4.884], [1.305, 0.087, 2.914], [8.352, 0.104, 3.466], [0.831, 5.269, 3.933], [8.125, 1.537, 5.987], [6.042, 2.667, 4.597], [2.059, 1.648, 0.534], [6.528, 7.766, 4.401], [9.196, 8.826, 5.731], [9.267, 1.476, 1.17], [5.132, 9.992, 3.402], [3.326, 0.098, 8.735], [2.085, 2.806, 7.941], [3.211, 3.991, 2.238], [1.501, 8.492, 6.852], [9.415, 7.946, 8.333], [5.335, 1.778, 7.665], [6.979, 7.054, 7.301], [4.572, 8.975, 6.476]], "O": [[4.263, 0.239, 7.253], [4.726, 1.3, 9.418], [0.578, 2.485, 0.745], [2.706, 7.483, 0.683], [2.054, 1.211, 4.103], [7.566, 6.629, 3.371], [4.527, 5.232, 1.849], [6.702, 9.126, 3.011], [6.262, 5.522, 7.189], [1.303, 8.764, 3.45], [3.505, 2.413, 1.288], [4.877, 1.397, 3.868], [8.77, 9.484, 7.883], [5.879, 7.944, 0.916], [9.118, 8.618, 3.844], [4.873, 2.448, 6.005], [3.008, 4.253, 8.142], [7.294, 5.438, 1.034], [9.969, 0.799, 2.753], [6.586, 4.057, 3.511], [9.815, 2.123, 5.956], [2.472, 6.266, 3.973], [2.279, 2.111, 6.345], [4.971, 0.213, 1.513], [1.115, 4.957, 5.755], [5.6, 8.121, 7.693], [3.727, 3.783, 4.008], [2.382, 4.706, 0.598], [7.933, 0.223, 1.659], [4.644, 6.218, 9.338], [0.588, 9.803, 5.954], [2.152, 0.055, 1.286], [10.265, 7.624, 9.794], [3.869, 8.804, 2.955], [8.617, 3.101, 1.709], [10.155, 6.304, 2.757], [7.922, 3.659, 9.18], [6.08, 2.682, 0.974], [1.947, 6.864, 7.985], [7.006, 9.53, 9.813], [1.432, 4.086, 2.747], [0.529, 3.536, 7.948], [4.038, 9.109, 9.735], [7.656, 1.817, 3.99], [2.263, 1.509, 9.089], [8.837, 4.809, 7.205], [9.849, 5.102, 0.029], [7.282, 3.078, 6.027], [1.881, 9.272, 8.432], [8.453, 7.913, 1.37], [2.984, 8.381, 5.824], [8.247, 10.237, 5.304], [8.93, 1.122, 9.728], [9.512, 4.25, 4.345], [3.842, 5.619, 6.343], [7.987, 6.972, 8.82], [10.148, 7.646, 6.759], [5.297, 6.459, 4.058], [5.453, 9.11, 5.017], [7.651, 7.695, 5.843], [5.575, 3.46, 8.233], [7.1, 1.098, 7.679]], "Si": [[4.924, 1.658, 0.724], [7.944, 0.231, 8.842], [8.952, 7.338, 2.891], [7.076, 9.1, 1.241]]}}, "structure_relaxed_by_dft": {"cubic_cell_side_angstrom": 10.264, "positions_angstrom": {"Al": [[9.917, 3.96, 6.084], [7.367, 3.73, 0.565], [4.672, 4.979, 7.896], [3.6, 9.08, 1.217], [5.349, 7.961, 9.463], [9.489, 4.256, 8.761], [2.688, 8.011, 4.027], [3.943, 5.474, 4.619], [8.643, 6.491, 0.206], [0.991, 1.173, 5.571], [6.193, 5.595, 2.617], [7.145, 4.046, 7.52], [1.724, 7.791, 9.488], [2.215, 5.443, 7.045], [3.622, 5.936, 0.489], [0.736, 4.245, 1.109], [8.264, 3.421, 3.421], [3.482, 2.137, 4.881], [1.308, 0.079, 2.906], [8.346, 0.107, 3.464], [0.831, 5.261, 3.925], [8.121, 1.541, 5.979], [6.038, 2.665, 4.6], [2.054, 1.644, 0.534], [6.527, 7.762, 4.396], [9.185, 8.825, 5.736], [9.261, 1.471, 1.166], [5.133, 9.99, 3.401], [3.317, 0.099, 8.727], [2.078, 2.803, 7.937], [3.207, 3.987, 2.236], [1.503, 8.491, 6.845], [9.416, 7.916, 8.319], [5.329, 1.774, 7.664], [6.969, 7.045, 7.293], [4.571, 8.971, 6.47]], "O": [[4.257, 0.242, 7.246], [4.716, 1.302, 9.412], [0.573, 2.484, 0.742], [2.714, 7.473, 0.691], [2.062, 1.194, 4.1], [7.561, 6.626, 3.364], [4.532, 5.219, 1.846], [6.699, 9.121, 3.008], [6.248, 5.518, 7.176], [1.295, 8.746, 3.441], [3.499, 2.406, 1.294], [4.877, 1.4, 3.863], [8.762, 9.454, 7.87], [5.854, 7.942, 0.925], [9.106, 8.614, 3.846], [4.872, 2.441, 6.004], [3.0, 4.25, 8.141], [7.294, 5.437, 1.037], [9.966, 0.797, 2.749], [6.584, 4.053, 3.506], [9.81, 2.134, 5.944], [2.472, 6.259, 3.966], [2.277, 2.118, 6.335], [4.979, 0.211, 1.513], [1.112, 4.962, 5.746], [5.592, 8.115, 7.684], [3.72, 3.781, 4.008], [2.381, 4.704, 0.605], [7.926, 0.226, 1.655], [4.645, 6.216, 9.329], [0.584, 9.804, 5.958], [2.156, 0.048, 1.281], [10.257, 7.61, 9.79], [3.866, 8.801, 2.958], [8.608, 3.097, 1.706], [10.149, 6.295, 2.744], [7.911, 3.653, 9.169], [6.08, 2.683, 0.968], [1.945, 6.864, 7.985], [6.992, 9.51, 9.799], [1.43, 4.07, 2.748], [0.525, 3.537, 7.933], [4.033, 9.108, 9.726], [7.651, 1.816, 3.985], [2.257, 1.507, 9.08], [8.821, 4.811, 7.198], [9.835, 5.091, 0.029], [7.274, 3.077, 6.023], [1.873, 9.27, 8.428], [8.442, 7.911, 1.366], [2.982, 8.378, 5.814], [8.238, 10.233, 5.301], [8.93, 1.108, 9.716], [9.499, 4.255, 4.335], [3.833, 5.613, 6.342], [7.977, 6.961, 8.811], [10.148, 7.635, 6.743], [5.293, 6.453, 4.057], [5.451, 9.104, 5.011], [7.644, 7.69, 5.84], [5.565, 3.456, 8.228], [7.096, 1.093, 7.674]], "Si": [[4.921, 1.66, 0.728], [7.94, 0.218, 8.828], [8.95, 7.336, 2.887], [7.065, 9.093, 1.242]]}}, "run_times": ["melt and quench on the learned potential PET-MAD-S 1.6 (with VASP's single points, to correct its pressure), 6 runs (102 atoms): 6,666 to 7,179 s each on 4 vCPUs (AMD EPYC).", "r²SCAN+rVV10 relaxation in VASP, 6 runs (102 atoms): 213 to 382 s each on 16 vCPUs (AMD EPYC).", "r²SCAN response to a field in VASP, 4 runs (102 atoms): 544 to 896 s each on 16 vCPUs (AMD EPYC).", "r²SCAN+rVV10 force constants in VASP, 4 runs (102 atoms): 248 to 626 s each on 16 vCPUs (AMD EPYC, Intel Xeon).", "r²SCAN+rVV10 elastic constants in VASP, 6 runs (102 atoms): 516 to 923 s each on 16 vCPUs (AMD EPYC, Intel Xeon).", "HSE06 levels in VASP, 4 runs (102 atoms): 75 to 307 s each on 16 vCPUs (AMD EPYC, Intel Xeon).", "r²SCAN optical spectrum in VASP, 4 runs (102 atoms): 238 to 751 s each on 16 vCPUs (AMD EPYC, Intel Xeon)."]}